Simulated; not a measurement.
{"formula": "Bi3(TeO6)(BO3)", "space_group": "P6_3", "property": "Seebeck coefficient against doping and temperature", "of": {"carriers": "holes"}, "method": {"name": "Boltzmann equation at a constant relaxation time, on HSE06's bands with spin–orbit coupling, as our own script fitted them to its levels and r²SCAN's", "program": "The DFT code and BoltzTraP2 26.3.1", "known_error": "In our only tests with gaps over 1 eV in r²SCAN, on three oxides and TiCoSb, whose gaps reach 2.2 eV, it fell short of all 14 measured coefficients, typically by a third."}, "notes": ["BoltzTraP2 interpolated the bands from 119 k-points that symmetry leaves distinct, and misses further points near the edges by about 3 meV.", "Each mass is that of one parabolic band with as many holes and the same conductivity or Seebeck coefficient.", "The values without an axis are for grains of all orientations side by side.", "While one sign of carrier conducts, the coefficient depends on how the relaxation time changes with energy, and not on its length. The second set of values has scattering in proportion to the density of states, which in doped crystals missed measurements by more, nearly always falling short, and sometimes had the wrong sign.", "The highest power factor is sought among the dopings of 10¹⁷ to 10²¹ per cm³ that give the coefficient the carriers' own sign, and leave the Fermi level within 0.5 eV of the gap.", "Doping only moves the Fermi level in the static crystal's bands, which is crude at 10²¹ per cm³. Phonon drag and polarons are left out, and whether the crystal can be so doped or so heated isn't calculated.", "The remaining notes are on the crystal's structure and ground state.", "With spin–orbit coupling a gap in r²SCAN is usually too narrow, so it needn't be nearer the real one than the gap without."], "structure": {"cell": {"a": 8.798, "c": 5.87}, "sites": [["Bi", "6c", 0.0491, 0.3466, 0], ["B", "2a", 0, 0, 0.1851], ["Te", "2b", "1/3", "2/3", 0.5275], ["O", "6c", 0.079, 0.1799, 0.6798], ["O", "6c", 0.1249, 0.5842, 0.7161], ["O", "6c", 0.2141, 0.7538, 0.3395]], "relaxed_in": "r²SCAN", "starting_structure": "a measured one from the Crystallography Open Database"}, "values": {"net_doping_per_cm3": [1e+18, 1e+19, 1e+20, 1e+21], "seebeck_coefficient_microvolt_per_K": {"300 K": [569, 373, 193, 71], "600 K": [691, 493, 299, 129], "900 K": [754, 555, 359, 174]}, "seebeck_coefficient_with_scattering_by_density_of_states_microvolt_per_K": {"300 K": [484, 288, 110, -19], "600 K": [599, 401, 207, 40], "900 K": [671, 473, 276, 98]}, "seebeck_coefficient_by_axis_microvolt_per_K": {"a": {"300 K": [553, 356, 171, 43], "600 K": [670, 472, 278, 118], "900 K": [741, 543, 347, 168]}, "c": {"300 K": [581, 385, 208, 82], "600 K": [702, 504, 310, 133], "900 K": [760, 561, 364, 176]}}, "conductivity_over_relaxation_time_1e18_per_ohm_m_s": {"300 K": [0.025, 0.25, 2.3, 14], "600 K": [0.014, 0.14, 1.3, 9.6], "900 K": [0.0092, 0.092, 0.9, 7.3]}, "conductivity_over_relaxation_time_by_axis_1e18_per_ohm_m_s": {"a": {"300 K": [0.015, 0.15, 1.4, 5.7], "600 K": [0.0073, 0.073, 0.68, 4.2], "900 K": [0.0044, 0.044, 0.43, 3.3]}, "c": {"300 K": [0.044, 0.43, 4.1, 30], "600 K": [0.028, 0.28, 2.7, 20], "900 K": [0.019, 0.19, 1.8, 15]}}, "fermi_level_below_the_valence_band_top_eV": {"300 K": [-0.1, -0.04, 0.03, 0.13], "600 K": [-0.29, -0.17, -0.05, 0.09], "900 K": [-0.51, -0.33, -0.15, 0.05]}, "conductivity_mass_in_electron_masses": {"300 K": [1.1, 1.1, 1.2, 2.1], "600 K": [2.0, 2.0, 2.1, 2.9], "900 K": [3.1, 3.1, 3.1, 3.9]}, "seebeck_mass_in_electron_masses": {"300 K": [1.8, 1.8, 2.0, 2.4], "600 K": [2.3, 2.3, 2.3, 2.5], "900 K": [2.5, 2.5, 2.5, 2.5]}, "highest_power_factor_over_relaxation_time_1e10_W_per_m_K2_s": {"300 K": 9.8, "600 K": 18, "900 K": 22}, "doping_at_that_power_factor_per_cm3": {"300 K": 3e+20, "600 K": 5e+20, "900 K": 9e+20}, "seebeck_coefficient_at_that_power_factor_microvolt_per_K": {"300 K": 124, "600 K": 173, "900 K": 182}, "gap_of_these_bands_eV": 3.57}, "ground_state": {"method": "r²SCAN", "program": "dft", "energy_above_hull_meV_per_atom": 0, "magnetic_order": "none"}, "notes_on_the_results": {"notes": ["The bands are r²SCAN's, corrected by a fit to HSE06's own levels at 34 k-points. Near the edges the fit misses a point that is left out of it by about 4 meV, on average.", "The bands have a gap of 3.57 eV, against a gap of 2.89 eV in r²SCAN with spin–orbit coupling.", "Within 0.3 eV of their top, the valence bands have maxima at a point near k = (0, 0, 0.17) (2 valleys), at a point near k = (0.33, 0.33, 0.15) (4 valleys, 0.11 eV lower), at a point near k = (0.5, 0, 0.45) (2 valleys, in one spin–orbit branch, 0.19 eV lower), at L (one valley, in one spin–orbit branch, 0.20 eV lower) and further off at other points. Here k is in the reciprocal axes of the conventional cell. Valleys with a barrier of under 15 meV between them count as one. Where the coupling parts the spins, a valley that is named for a point may lie beside it.", "The remaining notes are on the crystal's structure and ground state.", "Without spin–orbit coupling, a wide gap in r²SCAN of an oxide of Bi is typically within about 10% of the measured edge of absorption."]}, "run_times": {"this_property": ["r²SCAN+SOC single point with band energies, 7 runs (28 atoms, 36 k-points): from 44 s (bands at 4 k-points) to 3.4 min (bands at 46 k-points) on 16 vCPUs (Intel Xeon), summing to 11 min.", "Gaussian-process model of a hybrid's correction to the bands, 3 runs: 1 to 3 s each on 4 vCPUs (AMD EPYC), summing to 5 s.", "HSE06+SOC single point with band energies, 5 runs (28 atoms, 12 k-points, bands at 6 k-points, light settings): 5.3 to 9.9 min each on 32 vCPUs (Intel Xeon), summing to 35 min.", "BoltzTraP2, band interpolation and Boltzmann transport (28 atoms, 22 bands, 119 irreducible k-points): 8 s on 4 vCPUs (AMD EPYC).", "BoltzTraP2, band interpolation and search for valleys (28 atoms, 22 bands, 119 irreducible k-points): 3 s on 4 vCPUs (AMD EPYC).", "Together these used 22 vCPU-hours."]}}